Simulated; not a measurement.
{"formula": "TiPd4Cu5", "space_group": "P-1", "property": "Bader charges", "method": {"name": "r²SCAN, with Bader's analysis of the density", "program": "our DFT code", "known_error": "In our tests on over 100 crystals, our DFT code's and VASP's mean charges of an element differed by 0.01 e in the median, and by about 0.3 e at most, in perchlorates, where our DFT code's match a calculation with all the electrons."}, "notes": ["Sites are numbered by element in the order of the structure's list, and are given only where an element's atoms differ by 0.05 e or more.", "A Bader charge is not an oxidation state: in a salt it's usually smaller, and in an alloy it also counts how the atoms share the space.", "Our own script averages the atoms' charges, and gives any maximum of the density on a bond between two like atoms of a non-metal or metalloid to those atoms.", "Electrons between the atoms, as in an electride, count as an atom's unless the density has a maximum there."], "structure": {"cell": {"a": 4.48, "b": 5.295, "c": 6.069, "alpha": 76.39, "beta": 74.37, "gamma": 77.28}, "sites": [["Ti", "1a", 0, 0, 0], ["Pd", "2i", 0.1853, 0.2953, 0.6118], ["Pd", "2i", 0.3813, 0.103, 0.2043], ["Cu", "1c", 0, 0.5, 0], ["Cu", "2i", 0.2133, 0.7859, 0.6001], ["Cu", "2i", 0.4142, 0.594, 0.1917]], "relaxed_in": "r²SCAN", "starting_structure": "a calculated one from the Alexandria database"}, "values": {"mean_charges_e": {"Ti": 1.54, "Pd": -0.47, "Cu": 0.07}, "charges_of_unlike_sites_e": {"Pd1": -0.43, "Pd2": -0.52, "Cu1": -0.07, "Cu2": 0.11, "Cu3": 0.1}, "mean_basin_volumes_Å3": {"Ti": 9.3, "Pd": 16.2, "Cu": 11.7}}, "ground_state": {"method": "r²SCAN", "program": "our DFT code", "energy_above_hull_meV_per_atom": 52, "magnetic_order": "none"}, "run_times": {"this_property": ["Our DFT code, r²SCAN single point with Bader charges (10 atoms, 672 k-points): 41 s on 16 vCPUs (Intel Xeon)."]}}